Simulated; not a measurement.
{"material": "amorphous Ga₆₂In₃₈ oxide", "nominal_atomic_percent": {"Ga": 24.8, "In": 15.2, "O": 60.0}, "how_its_cells_were_made": "The learned potential PET-MAD-S 1.6 cooled 6 melts of about 100 atoms (starting temperature 3200 to 3600 K) at 70 to 80 K/ps, with its pressure corrected to DFT's, to 45% of their starting temperature, and then to 300 K in a few ps. VASP, in r²SCAN+rVV10 without spin, then relaxed each glass's atoms and volume at 0 K. Springs kept the hot anions from pairing. So fast a quench leaves more disorder than a real glass has, and the composition may really crystallise or unmix.", "cell": "Number 4 of 6. One cell's values scatter about the glass's.", "atoms_in_the_cell": {"Ga": 24, "In": 16, "O": 60}, "structure": {"method": "A learned potential's quench, last relaxed in r²SCAN+rVV10 by our DFT code.", "cubic_cell_side_angstrom": 10.857, "positions_angstrom": {"Ga": [[7.78, 10.34, 10.04], [9.0, 4.48, 9.7], [2.75, 0.35, 0.78], [0.66, 2.95, 10.59], [7.59, 2.12, 1.59], [10.56, 0.49, 5.06], [5.21, 9.2, 0.21], [8.12, 5.04, 2.18], [10.39, 9.16, 9.27], [4.37, 3.85, 5.71], [7.77, 8.0, 7.5], [7.87, 4.02, 6.69], [2.11, 5.51, 1.49], [1.72, 9.34, 6.84], [1.01, 6.02, 9.6], [10.11, 8.92, 3.11], [5.76, 6.07, 7.31], [4.85, 0.14, 8.39], [1.49, 0.73, 8.77], [4.22, 6.33, 9.95], [6.45, 1.25, 5.52], [6.59, 2.55, 9.27], [0.08, 6.14, 3.96], [4.88, 0.77, 2.82]], "In": [[2.32, 9.07, 3.8], [10.38, 6.29, 6.98], [3.46, 3.56, 8.65], [2.72, 6.44, 6.57], [5.0, 3.54, 1.25], [4.57, 6.27, 3.12], [7.56, 6.96, 4.66], [10.46, 0.16, 1.11], [9.31, 1.22, 7.91], [10.77, 3.13, 2.94], [7.31, 9.84, 2.5], [0.73, 3.5, 6.45], [3.23, 0.98, 5.78], [7.45, 7.14, 10.48], [1.77, 8.52, 0.67], [5.22, 9.27, 5.22]], "O": [[8.4, 8.41, 3.4], [3.45, 9.65, 10.76], [8.95, 7.51, 6.2], [0.91, 5.49, 5.5], [10.07, 5.81, 8.98], [10.51, 8.89, 1.32], [7.61, 3.92, 8.57], [2.8, 2.95, 6.44], [4.9, 1.93, 8.87], [6.27, 7.93, 6.46], [5.39, 10.15, 1.8], [9.09, 5.79, 3.63], [3.77, 1.63, 1.52], [9.84, 2.88, 9.87], [3.0, 0.01, 7.77], [3.85, 10.68, 4.11], [1.86, 5.05, 8.14], [6.31, 5.19, 2.38], [1.14, 7.63, 7.21], [5.36, 0.08, 6.6], [7.11, 6.55, 8.53], [6.53, 10.8, 4.23], [6.87, 5.34, 5.89], [0.45, 7.94, 4.08], [0.99, 4.72, 0.13], [0.76, 5.02, 2.72], [5.76, 7.81, 3.77], [1.91, 10.15, 2.1], [7.38, 9.0, 0.48], [9.66, 4.33, 6.6], [4.91, 2.25, 5.02], [0.28, 2.27, 4.74], [9.65, 10.72, 9.96], [0.41, 1.83, 7.64], [4.21, 6.79, 8.14], [8.56, 8.76, 8.93], [8.25, 0.47, 1.25], [0.54, 10.08, 8.05], [1.28, 0.08, 10.53], [8.46, 5.51, 0.38], [4.47, 4.53, 10.24], [2.71, 7.31, 2.46], [7.66, 2.26, 6.35], [1.43, 10.54, 5.38], [3.19, 8.5, 5.72], [9.28, 0.04, 6.23], [5.37, 7.32, 0.13], [2.13, 2.32, 9.66], [3.97, 5.54, 5.1], [6.08, 2.18, 2.63], [7.54, 1.0, 8.94], [2.57, 6.6, 10.76], [8.79, 3.32, 2.32], [5.87, 9.94, 9.48], [5.01, 4.31, 7.37], [0.53, 2.04, 1.35], [6.76, 2.96, 0.18], [3.56, 4.67, 2.2], [10.13, 10.77, 3.35], [0.58, 7.85, 9.93]]}}, "density": {"method": "The volume that VASP's r²SCAN+rVV10 gave after the learned potential's quench.", "known_error": "It was 4% from the measured density (root mean square) in 45 oxide glasses and dense films.", "g_per_cm3": 5.8}, "thermal_conductivity": {"method": "Calculated by the harmonic theory of Allen and Feldman, in r²SCAN+rVV10 without spin, by our plane-wave PAW DFT code. That relaxed the cell's atoms again at its volume, to 0.003 eV/Å, and found its force constants by perturbation theory, at 500 eV and Γ. They were interpolated to 4×4×4 wavevectors, with the long-ranged forces of the Born charges. A mode's diffusivity sums its couplings to the others by the heat flux, and we gave that sum's delta function a Gaussian's standard deviation of 1 meV, which is four spacings of the lower half of the modes. The modes have Bose–Einstein statistics, and the structure is frozen at every temperature. Anharmonicity, the long free paths of sound waves, any electrons' heat and a film's interfaces are left out.", "known_error": "It usually reads low, and it failed its check on films. For about 55 bulk oxide glasses at room temperature, it gave a median 0.8 of the measured value, and 0.65 to 1.1 for eight in ten. About a quarter of those were measured as diffusivities, which we multiplied by our own heat capacities. For 19 oxide and nitride films the median was 0.8 too, but that range was 0.5 to 1.6, and it predicted the changes between one laboratory's films no better than assuming none. In–Zn and In–Ga–Zn oxides read 0.45 to 0.75, and no oxide of Hf or Zr could be checked. Other temperatures are nearly unchecked, and the cold values can be much lower still, as Si₃N₄'s was at 100 K.", "at_300_k_w_per_m_k": 0.776, "along_x_y_and_z_at_300_k_w_per_m_k": [0.815, 0.785, 0.727], "by_temperature_w_per_m_k": {"100 K": 0.443, "150 K": 0.579, "200 K": 0.67, "250 K": 0.732, "300 K": 0.776, "400 K": 0.83, "500 K": 0.86, "600 K": 0.877}}, "dielectric_response": {"method": "Perturbation theory in r²SCAN+rVV10 by our DFT code, on a shifted 2×2×2 mesh, with the ions' part from the harmonic modes at Γ. One soft mode can dominate that part in a cell.", "known_error": "These weren't themselves checked against measurements. In 356 oxide cells both constants were a median 2% above those of a method in VASP, whose static constant erred by about 25% against measured oxides. That one was 1.6 to 1.8 times too high for five of nine films with much La or Zr, and only 0.4 to 0.6 of the four highest measured constants, those of Nb₂O₅, SrTa₂O₆, LaLuO₃ and a bismuth borate.", "electronic_dielectric_constant": 3.88, "static_dielectric_constant": 12.8, "mean_born_charges_e": {"Ga": 2.9, "In": 3.25, "O": -2.03}}, "run_times": ["r²SCAN+rVV10 relaxation, perturbation theory with a field and Allen–Feldman sums in our DFT code (100 atoms): 642 s on 16 vCPUs (AMD EPYC)."]}